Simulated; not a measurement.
{"formula": "YBiO4", "space_group": "P2/c", "property": "orbital make-up of the electronic states", "method": {"name": "r²SCAN, with Löwdin's projections of the states", "program": "our DFT code", "known_error": "In our tests on 61 crystals, our DFT code and VASP agreed within 0.05 eV on a centre and 1 point on a share nine times in ten, but another choice of orbitals often changes a share by 10 to 60% of itself, and typically moves a centre by 0.1 eV, or by 0.3 for an early metal's d and 0.7 for a metal's p."}, "notes": ["Our DFT code projects the states on free atoms' orbitals, made orthogonal by Löwdin's method, and our own script averages over energy, so counts and shares are approximate.", "A shell's centre is the mean energy of the middle 80% of its filled states, over all its element's atoms, and its marks are the means around their 10% and 90% points. Its count includes its share of the bonds, so a formally empty shell has one too.", "What a shell has below the lowest energy that is counted, as in the 2s bands of N, O and F, is left out, so its count can be short.", "Energies are from the valence-band top, and states are counted down to −12 eV, or −17 for Bi 6s. A shell may have gaps between its marks, so its centre is a mean and needn't be a level. Weight in a distant band can pull a mark far out, and the centre too.", "The shares of the highest filled and the lowest empty state are means over any states that are degenerate with them. Those within 0.3 eV can differ, since a flatter band nearby can outweigh that state.", "The rest of the states lies in shells that aren't named, such as most elements' outer s, or in no orbital, as between the atoms. Most metals' empty p shells aren't projected on, so their neighbours' counts and shares take in part of that weight.", "The d shell of Y is wide enough to take in part of the neighbours' states, so its weight in the filled states can be too high.", "These states are calculated without spin–orbit coupling, which would split Bi 6p.", "The remaining notes are on the crystal's structure and ground state.", "The gap in r²SCAN is typically 20 to 30% too narrow, by our tests."], "structure": {"cell": {"a": 5.251, "b": 5.509, "c": 5.469, "beta": 94.39}, "sites": [["Y", "2e", 0, 0.2341, 0.25], ["Bi", "2f", 0.5, 0.7147, 0.25], ["O", "4g", 0.2442, 0.0593, 0.5709], ["O", "4g", 0.2529, 0.4508, 0.9779]], "relaxed_in": "r²SCAN", "starting_structure": "a calculated one, made by putting other elements into a structure from the Materials Project or the Crystallography Open Database and relaxing it with the learned potential PET-OMat"}, "values": {"filled_shells": {"Y 4d": {"electrons_per_atom": 1.1, "centre_eV": -2.39, "lower_mark_eV": -4.5, "upper_mark_eV": -0.9}, "Bi 6s": {"electrons_per_atom": 1.0, "centre_eV": -8.5, "lower_mark_eV": -9.3, "upper_mark_eV": -7.4}, "Bi 6p": {"electrons_per_atom": 1.1, "centre_eV": -3.79, "lower_mark_eV": -4.6, "upper_mark_eV": -2.3}, "O 2p": {"electrons_per_atom": 4.9, "centre_eV": -1.88, "lower_mark_eV": -4.4, "upper_mark_eV": -0.5}}, "shares_within_0.3_eV_of_the_valence_band_top_percent": {"O 2p": 96, "Y 4d": 2, "the rest": 2}, "shares_within_0.3_eV_of_the_conduction_band_bottom_percent": {"O 2p": 56, "Bi 6s": 23, "Y 4d": 2, "the rest": 18}, "shares_of_the_highest_filled_state_percent": {"O 2p": 98, "the rest": 1}, "shares_of_the_lowest_empty_state_percent": {"O 2p": 53, "Bi 6s": 23, "Y 4d": 2, "the rest": 22}}, "ground_state": {"method": "r²SCAN", "program": "our DFT code", "energy_above_hull_meV_per_atom": 0, "magnetic_order": "none"}, "run_times": {"this_property": ["Our DFT code, r²SCAN single point with density of states (12 atoms, 5×5×5 k-mesh, 1,100-point k-mesh for the density of states): 19 s on 16 vCPUs (AMD EPYC)."]}}